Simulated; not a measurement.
{"formula": "Ca3PtGa3Ge2", "space_group": "P-62m", "property": "relaxed structure and formation energy", "method": {"name": "r²SCAN", "program": "dft", "known_error": "On alloys and other crystals with few anions or none in our tests, it missed measured formation enthalpies by 0.05 eV per atom and volumes by 1.5% on average. Its competing phases and elements may have used any of our builds. Put on one zero, their energies agreed within 0.13 meV per atom in nine of ten, but about one magnetic run in fifty ended in another state."}, "notes": ["A learned potential took the relaxation's first steps, and DFT finished it. No distortion of lower symmetry was looked for, except any that an order of spins or orbitals brings, so the crystal may be unstable against one.", "The values with spin–orbit coupling rest on a further run, with no atom moved. All the others leave it out.", "The hull is built from a list of measured and predicted phases of these elements, in the same method. Most of those were relaxed by a learned potential and then loosely by DFT, which in a few left the potential's cell as it was.", "In our tests the cohesive energies of 22 transition metals missed by 0.4 eV per atom on average, and a compound carries its elements' errors in proportion.", "The states at the Fermi level are averaged over about 0.1 eV.", "The formation energy is relative to fcc Ca, fcc Pt, α-Ga and diamond Ge.", "Our list of phases has no other structure of this formula, so none was compared."], "values": {"formation_energy_eV_per_atom": -0.758, "energy_above_hull_meV_per_atom": 0, "cohesive_energy_eV_per_atom": 3.89, "band_gap_eV": 0.0, "states_at_fermi_level_per_eV_per_atom": 0.26, "unenhanced_sommerfeld_coefficient_mJ_per_K2_per_mol_of_atoms": 0.61, "density_g_per_cm3": 6.14, "volume_Å3_per_atom": 20.14, "magnetic_order": "none", "formation_energy_with_spin_orbit_eV_per_atom": -0.753, "band_gap_with_spin_orbit_eV": 0.0, "states_at_fermi_level_with_spin_orbit_per_eV_per_atom": 0.26, "dimensions_of_bonding": 3, "is_polar": false, "nearest_neighbours_Å": {"Pt–Ga": 2.7, "Ga–Ge": 2.74, "Ca–Pt": 2.94}, "neighbours": {"Ca": "1 Pt at 2.94 Å, 4 Ge at 3.00 Å, 6 Ga (2 at 3.22 and 4 at 3.35 Å) and 4 Ca at 3.60 Å", "Pt": "6 Ga at 2.70 Å and 3 Ca at 2.94 Å", "Ga": "2 Pt at 2.70 Å, 2 Ge at 2.74 Å, 2 Ga at 2.81 Å and 6 Ca (2 at 3.22 and 4 at 3.35 Å)", "Ge": "3 Ga at 2.74 Å and 6 Ca at 3.00 Å"}, "lowest_mixture_of_other_formulas": [{"formula": "Ca3Ga2Ge2", "space_group": "Immm", "share_of_atoms": 0.444, "formation_energy_eV_per_atom": -0.706, "structure_is_by_analogy": true}, {"formula": "Ca2Pt3Ga5", "space_group": "Ibam", "share_of_atoms": 0.318, "formation_energy_eV_per_atom": -0.875, "structure_is_by_analogy": true}, {"formula": "CaGaGe", "space_group": "P6_3/mmc", "share_of_atoms": 0.143, "formation_energy_eV_per_atom": -0.619, "structure_is_from": "the Materials Project"}, {"formula": "Ca2PtGe3", "space_group": "P6/mmm", "share_of_atoms": 0.095, "formation_energy_eV_per_atom": -0.817, "structure_is_from": "OQMD"}], "energy_above_that_mixture_meV_per_atom": 0}, "structure": {"cell": {"a": 6.96, "c": 4.321}, "sites": [["Ca", "3f", 0.423, 0, 0], ["Pt", "1a", 0, 0, 0], ["Ga", "3g", 0.7667, 0, 0.5], ["Ge", "2d", "1/3", "2/3", 0.5]], "relaxed_in": "r²SCAN", "before_relaxation": {"source": "a calculated one from the Alexandria database", "space_group": "P-62m", "cell": {"a": 6.993, "c": 4.38}, "sites": [["Ca", "3f", 0.423, 0, 0], ["Pt", "1a", 0, 0, 0], ["Ga", "3g", 0.7667, 0, 0.5], ["Ge", "2d", "1/3", "2/3", 0.5]]}}, "notes_on_the_results": {"notes": ["The relaxed crystal is itself among the listed phases, one from OQMD.", "No moments survive from a start with parallel spins."]}, "run_times": {"relaxation_and_ground_state": ["The learned potential PET-MAD, first guess at the structure, which DFT may not use (9 atoms): 14 s on 4 vCPUs (Intel Xeon).", "r²SCAN single point, 4 runs (9 atoms): from 10 s (200 k-points, light settings) to 25 s (588 k-points) on 4 vCPUs (AMD EPYC), summing to 70 s.", "r²SCAN relaxation (9 atoms, 243 k-points, 5 steps): 19 s on 4 vCPUs (AMD EPYC).", "r²SCAN single point with band energies (9 atoms, 324 k-points, bands at 130 k-points): 12 s on 16 vCPUs (AMD EPYC).", "r²SCAN single point with density of states (9 atoms, 175 k-points, 1,400-point k-mesh for the density of states): 22 s on 4 vCPUs (AMD EPYC).", "r²SCAN+SOC single point with density of states (9 atoms, 175 k-points, 1,400-point k-mesh for the density of states): 31 s on 16 vCPUs (AMD EPYC).", "Together these used 20 vCPU-minutes."]}}